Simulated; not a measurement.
{"formula": "PbBAsO5", "space_group": "P3_1", "property": "large polarons", "method": {"name": "r²SCAN, by Fröhlich's model and Feynman's solution of it, from the band masses, the Born charges and the vibrations at Γ", "program": "dft", "known_error": "In our tests on six simple semiconductors and halides, the electrons' coupling lay within 20% of the value that follows from measurements in five (listed by Devreese, arXiv:cond-mat/0004497) and was half of it in CuCl (whose measured phonon we took from memory), and holes, edges of d or f bands and compounds of Pb, Bi or Po weren't tested."}, "notes": ["Spin–orbit coupling is left out. Where an edge is made of the levels of Pb or As, other than s levels, it can change that carrier's mass severalfold, and the other values change with the mass.", "Masses are in electron masses, at the polar phonons' energy from each band edge, and α is the Fröhlich coupling. The model leaves out short-range forces, which can trap a carrier whatever its α.", "Here k is in the reciprocal vectors of the cell that is given.", "The remaining notes are on the crystal's structure and ground state.", "The gap in r²SCAN is typically 20 to 30% too narrow, by our tests.", "With spin–orbit coupling a gap in r²SCAN is usually too narrow, so it needn't be nearer the real one than the gap without."], "caution": "Some of these results are doubtful; see the notes after them.", "values": {"electron_frohlich_coupling": 3.79, "electron_polaron_binding_meV": 170, "electron_polaron_mass_m_e": 2.0, "hole_frohlich_coupling": 7.56, "hole_polaron_binding_meV": null, "hole_polaron_mass_m_e": null, "mean_longitudinal_polar_phonon_meV": 42}, "structure": {"cell": {"a": 7.157, "c": 6.932}, "sites": [["Pb", "3a", 0.0029, 0.3994, 0], ["B", "3a", 0.1064, 0.0932, 0.3545], ["As", "3a", 0.0042, 0.4066, 0.4994], ["O", "3a", 0.0533, 0.0079, 0.548], ["O", "3a", 0.1321, 0.3174, 0.3435], ["O", "3a", 0.1634, 0.5879, 0.6609], ["O", "3a", 0.337, 0.1538, 0.3082], ["O", "3a", 0.5326, 0.3954, 0.6831]], "relaxed_in": "r²SCAN", "starting_structure": "a calculated one from the Materials Project"}, "ground_state": {"method": "r²SCAN", "program": "dft", "energy_above_hull_meV_per_atom": 3, "magnetic_order": "none"}, "notes_on_the_results": {"notes": ["ε∞ is 3.70 and ε₀ is 17.6, and 1/ε∞ − 1/ε₀, as a mean over directions, is 0.214. The longitudinal polar modes that screen most lie between 17 and 129 meV. One mean stands for them only roughly.", "Electrons, at L: the conductivity mass is 0.78, and α uses ⟨√m⟩² = 0.82. Summed over the polar modes, α is 3.79, and with a mean phonon of 42 meV the length √(ħ/2mω) is 10.5 Å. The polaron is bound by 170 meV, and its mass is 2.0.", "Holes, at a point near k = (0.33, 0.33, 0.04): the conductivity mass is 2.7, and α uses ⟨√m⟩² = 3.2. Summed over the polar modes, α is 7.56, and with a mean phonon of 42 meV the length √(ħ/2mω) is 5.3 Å. The polaron is bound by 379 meV, and its mass is 180. With the band's anisotropy, the coupling is taken to add to the polaron's mass as α = 9.06 would in a round band. By direction and band, the masses run from about 1.3 to 6.0 or more, so one mass stands for them only roughly. The polaron's binding and mass count as no value, since so strongly coupled a carrier may well trap itself and hop, which a large polaron's model doesn't describe."]}, "run_times": {"this_property": ["r²SCAN DFPT Γ-point phonons, permittivity and Born charges with their ground state (24 atoms, 4×4×4 k-mesh, further k-points of its own for the field's response): 2.1 min on 16 vCPUs (Intel Xeon).", "r²SCAN single point with band energies, 2 runs (24 atoms, 4×4×4 k-mesh): 64 s (bands at 134 k-points) and 65 s (bands at 189 k-points) on 16 vCPUs (Intel Xeon).", "r²SCAN single point with band energies (24 atoms, 4×4×4 k-mesh, bands at 1 k-point): 32 s on 4 vCPUs (Intel Xeon).", "Together these used 71 vCPU-minutes."]}}